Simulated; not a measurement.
{"fragment": "HCl", "formula": "HCl", "covered_by": "Cl*, 9 in the cell, or 8.0 a nm²", "face": "Mo(110)", "about": "Part of a network of reactions for the thermal atomic layer deposition of Mo on itself. The slab was cut from the crystal at rev-vdW-DF2's lattice (a = 3.149 Å), and is 6.7 Å thick, with its lowest 50% of atoms held. In rev-vdW-DF2's tests of this slab with Cl, CO and an adatom, a finer k-mesh than the energies' moved an energy of adsorption by up to 0.03 eV (1.5%), a wider cell (where the site was the same) by 0.02 eV (0.8%), and more held layers by 0.02 eV (0.9%), where the percentages are of those energies' mean size. ", "method": "Plane-wave PAW DFT in our DFT code. rev-vdW-DF2 made the structures and vibrations, from starts that learned potentials proposed, and r²SCAN+rVV10, optB88-vdW and RPBE are single points on those structures. optB88-vdW is close kin to rev-vdW-DF2, so their agreement shows little. RPBE has no dispersion, so it binds large fragments too weakly, to the slab and to each other. A star marks what is adsorbed. Energies are electronic, with no zero-point energy unless they say so. PET-MAD ran with D3 dispersion. The slab is Mo64, with its lowest 32 atoms held, in a cell of 1.12 nm² by 25 Å, with a dipole correction. Its k-mesh is 2×2 shifted for structures and 3×3 for energies, which are extrapolated from a Gaussian smearing of 0.2 eV. Each energy had a search for lower electronic states. rev-vdW-DF2's also tested for a magnet, and the other methods have spin only where it found one. In a bond or a structure the slab's atoms are marked (s) and the layer's (l), and z is from the slab's highest atom under the layer alone. Atoms count as bonded within 1.22 times the sum of their covalent radii plus 0.1 Å, and hollows of different stacking aren't told apart. Wavenumbers are with the slab held still, so by the reduced mass the stretch of a bond to one of its atoms is too low, by up to about half where that atom is much the lighter. The layer is held still too, so the stretch of a heavy atom's bond to one of its light atoms can be several times too low. The layer's copies are spectators, and whatever the equation names is added to them. Every structure has that same count, which stay whole on the slab but are arranged anew, and its energy is taken against the layer alone, as its own search arranged it, which needn't be the lowest way. What is added can squeeze the spectators into the rest of a small cell, which can cost more than on a wide face at this coverage. Only a metal atom that is added, bare or in a complex, may bond to spectators, and not if one of its ligands is their like. Any other bond to one counts as another species, and so as another step. Whether such a layer would form, or last at a process's temperature, isn't tested here.", "the_layer_alone_in_rev-vdW-DF2": {"copies_by_their_bonds": {"Cl to 3 Mo": 8, "Cl to 4 Mo": 1}}, "known_errors": ["Against 9 binding energies of H, O and small molecules on Ru, Rh and Ir, derived from measurements, the mean absolute error was 0.33 eV (29% of the mean size) in rev-vdW-DF2, 0.49 (43%) in r²SCAN+rVV10, 0.33 (29%) in optB88-vdW and 0.29 (25%) in RPBE. In rev-vdW-DF2, all of them were too strong. RPBE's error is mostly that of NH₃ and two alkanes, which it binds too weakly or not at all. In rev-vdW-DF2, 7 differences between them of over 0.2 eV (0.61 on average) were 25% off, and 100% had the right sign. So rev-vdW-DF2 missed our pass mark (0.2 eV and 25%, with differences under 50% off and 85% right in sign). Trends between faces are barely tested. No measured case had a halogen, a precursor or a large ligand, or was on Mo or a compound.", "That check is of clean faces. Among spectators only two values were checked, water's binding among O on Ru and CO's barrier to burning among O on Rh (with 0.44 of a layer, against the measured 0.5), and the mean absolute error was 0.18 eV (20% of the mean size) in rev-vdW-DF2, 0.33 (37%) in r²SCAN+rVV10, 0.18 (21%) in optB88-vdW and 0.27 (30%) in RPBE. These are too few for a pass.", "A lower arrangement may exist. A fragment that is no step's reactant has seldom had such a start.", "Of 161 random states and tops on covered faces, a search twice as long from another seed found one lower by over 0.1 eV for 29 (18%), by 1.12 eV at most, and only a higher one for 25. It found one for 1 of the 2 that had none.", "In 14 random cases with no spin in the narrower cells, VASP's r²SCAN+rVV10 gave the saddles' heights over their two ends within 0.008 eV of this program's on average (1.0% of their mean size), and 0.04 eV at worst."], "search": "The learned potential PET-MAD relaxed 56 starts, and then 32 changes to the lowest. One more had DFT's state on the clean face, held while the spectators settled. Some were set aside, as it broke up (10 starts); it bonded to a spectator (9 starts). Another learned potential relaxed the lowest again. DFT relaxed 6 of the proposed structures.", "reaction": "HCl(g) → HCl*", "its_energy_eV": {"covered": {"rev-vdW-DF2": -0.19, "r²SCAN+rVV10": -0.21, "optB88-vdW": -0.24, "RPBE": 0.07, "range": "0.31 eV, 175% of their mean size (0.05 eV without RPBE)", "signs": "differ, but only by RPBE's"}, "clean": {"rev-vdW-DF2": -0.36, "r²SCAN+rVV10": -0.43, "optB88-vdW": -0.37, "RPBE": 0.06}}, "rise_from_the_clean_face_eV": {"rev-vdW-DF2": 0.17, "r²SCAN+rVV10": 0.22, "optB88-vdW": 0.14, "RPBE": 0.02, "range": "0.20 eV, 145% of their mean size (0.08 eV without RPBE)", "signs": "too near zero to tell"}, "in_rev-vdW-DF2": {"bonded": "it lies clear of the slab", "bonded_on_the_clean_face": "Cl to 1 Mo", "bonds_to_the_slab_Å": "none, and the nearest contact is 3.97 Å", "own_bonds_Å": {"Cl1–H2": 1.3}, "bader_charge_e": -0.01, "bader_charges_e": {"Cl1": -0.3, "H2": 0.28}, "work_function_eV": {"the_layer_alone": 4.59, "with_it": 4.85}, "wavenumbers_cm-1": "25 44 56 187 207 2740", "to_the_nearest_spectators_Å": ["H2–Cl(l) 2.48", "Cl1–Cl(l) 3.64", "Cl1–Cl(l) 3.80"], "structure_Å": "Cl1 0.00 0.00 4.30; H2 0.89 0.41 3.44; Cl(l) 2.58 0.85 1.69; Cl(l) -1.44 -2.05 1.67; Cl(l) -0.05 2.73 1.66"}, "notes": ["HCl* is bound differently on the clean face (Cl to 1 Mo), so the two faces' values are of unlike states."], "doubts": ["Some of these results are doubtful; see the notes after them."], "notes_on_the_results": {"doubts": ["In rev-vdW-DF2 1 of 6 starts of HCl* didn't stay as they were. The lowest of those bonded to a spectator, or changed or pushed off one, 0.01 eV below the given state, which may be short-lived.", "In rev-vdW-DF2 4 of 5 starts of HCl* on the clean face didn't stay as they were. The lowest of those became Cl* + H*, 2.54 eV below the given state, which may be short-lived."]}, "run_times": ["a search for a fragment's layers with the learned potential PET-MAD (80 atoms): 1,005 s on 16 vCPUs (AMD EPYC).", "anneals by molecular dynamics, and relaxations with a learned potential, and not DFT (73 atoms): 76 s on one shared H100.", "relaxations with a learned potential, and not DFT, 2 runs (73 to 75 atoms): 2 to 3 s each on one shared H100.", "rev-vdW-DF2 relaxation of a slab in our DFT code, 11 runs (73 to 75 atoms): 41 to 292 s each on 16 vCPUs (AMD EPYC, Intel Xeon).", "rev-vdW-DF2 single point on a slab in our DFT code, with a search for lower electronic states, 4 runs (73 to 75 atoms): 20 to 327 s each on 16 vCPUs (AMD EPYC).", "a search for a fragment's poses with the learned potential PET-MAD (66 atoms): 84 s on 16 vCPUs (AMD EPYC).", "a search for a fragment's poses among spectators with the learned potential PET-MAD (75 atoms): 235 s on 16 vCPUs (Intel Xeon).", "a search for spectators' places around a held fragment with the learned potential PET-MAD (75 atoms): 68 s on 16 vCPUs (Intel Xeon).", "r²SCAN+rVV10 single point on a slab in our DFT code, with a search for lower electronic states, 2 runs (73 to 75 atoms): 122 to 356 s each on 16 vCPUs (AMD EPYC, Intel Xeon).", "optB88-vdW single point on a slab in our DFT code, with a search for lower electronic states, 2 runs (73 to 75 atoms): 48 to 55 s each on 16 vCPUs (AMD EPYC).", "RPBE single point on a slab in our DFT code, with a search for lower electronic states, 2 runs (73 to 75 atoms): 36 to 56 s each on 16 vCPUs (AMD EPYC, Intel Xeon).", "rev-vdW-DF2 force constants of an adsorbate by finite differences in our DFT code (75 atoms): 149 s on 16 vCPUs (AMD EPYC)."]}